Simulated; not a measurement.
{"material": "Al₀.₁₈₇₅Ga₀.₈₁₂₅N/AlN on Al₀.₃₁₂₅Ga₀.₆₈₇₅N(0001)", "family": "junctions of wurtzite nitrides and oxides", "design": {"substrate": "Al0.3125Ga0.6875N", "face": "0001", "first": "Al0.1875Ga0.8125N", "second": "AlN"}, "junction": "Al₀.₁₈₇₅Ga₀.₈₁₂₅N/AlN on Al₀.₃₁₂₅Ga₀.₆₈₇₅N(0001)", "substrate": "Al0.3125Ga0.6875N", "face": "0001", "method": "VASP. Each layer is strained to the substrate's lattice and relaxed in r²SCAN+rVV10. Its band edges are HSE06's, plus the shift that spin–orbit coupling gives the valence edge in r²SCAN. A superlattice of the two, relaxed in r²SCAN, lines them up. An alloy's conduction edge is the centre of its lowest unfolded valley.", "check_against_measurements": {"summary": "Against ten measured wurtzite junctions, all with GaN or ZnO as one side, changes in the barrier for holes were worse than predicting none. That comes from ScAlN on GaN, which missed a second-hand value (Jin et al., 2020, as quoted by Lonergan et al., 2026) by 0.79 eV. Our DFT code gives the same barrier within 0.01, and the cause is unchecked. Scandium was left out of these rules after that was seen. The other nine missed by 0.07 on average, where their measured barriers average only 0.11 and none is over 0.25, so they miss the bar too. Of four barriers for electrons, two came out at about half the measured value, and one at over twice it. Larger barriers are unchecked, and the gaps weren't scored.", "properties": {"barrier for electrons": {"bar": "missed, with only four measured junctions against the six needed, which were 0.18 eV off on barriers that average 0.33", "least_change_taken_as_resolved": "0.35 eV"}, "barrier for holes": {"bar": "missed, with an error in a change of 0.25 eV, or 0.09 without one junction with scandium, where predicting no change has 0.17 and the bar is half of that", "least_change_taken_as_resolved": "0.35 eV"}}, "failed": {"barrier for holes, counting one junction with scandium, which was then left out of the family": "an error in a change of 0.25 eV, against a bar of 0.09 and 0.17 for predicting no change"}}, "limits": "The atoms are at rest and the interfaces abrupt. Each layer is taken as coherent and uniform, whether or not it could be grown so. This method's gaps are mostly too small, by up to about 0.3 eV in cubic III–V compounds, 0.5 in cubic II–VI ones and 0.9 in ZnO, so it can close a narrow gap that is really open. On this polar face the layers' polarisation gives them fields. The barriers are the steps at the interfaces, without those. An alloy's small cell can split its top valence bands without any strain, which lifts its valence edge. The small cell also mixes the valleys, so the conduction edge can lie 0.3 eV above the cell's lowest level, and is then uncertain by about 0.1. The line-up is the mean over two cuts of the alloy's cell, of which the first is shown.", "definition": "A barrier is the step in energy that a carrier meets in passing from the first layer into the second, as the mean of the superlattice's two interfaces. For electrons it is the second layer's conduction edge less the first's, and for holes the first layer's valence edge less the second's.", "barriers_eV": {"HSE06": {"electrons": 1.161, "holes": 0.466}, "HSE06 with spin–orbit coupling": {"electrons": 1.161, "holes": 0.469}}, "alignment_as_calculated": "of type I, with both carriers in the first layer", "fields_along_0001_in_the_superlattices_layers_MV_per_cm": [-4.8, 5.4], "first_layer": {"material": "Al0.1875Ga0.8125N", "cell": "one special quasirandom structure of 32 atoms", "unstrained_a_by_Vegards_law_A": 3.167, "mean_strain_in_plane_percent": -0.32, "strain_along_growth_axis_percent": 0.23, "mean_tensile_stress_in_plane_GPa": -1.3, "mean_bond_lengths_A": {"Al–N": 1.893, "Ga–N": 1.943}, "band_gap_eV": {"HSE06": 3.625, "HSE06 with spin–orbit coupling": 3.623}, "HSE06_valleys_above_conduction_edge_eV": {"Γ": [0.0], "U": [1.88, 1.9, 1.88], "K": [2.61], "M": [2.82, 2.86, 2.82]}, "r2SCAN_splitting_of_top_two_valence_bands_by_strain_and_the_cells_low_symmetry_eV": 0.009, "structure_before_relaxing": {"cell_A": [[6.314, 0.0, 0.0], [-3.157, 5.468, 0.0], [0.0, 0.0, 10.304]], "symbols": ["Al", "N", "Ga", "N", "Ga", "N", "Ga", "N", "Ga", "N", "Ga", "N", "Ga", "N", "Ga", "N", "Al", "N", "Ga", "N", "Ga", "N", "Ga", "N", "Ga", "N", "Al", "N", "Ga", "N", "Ga", "N"], "positions_A": [[0.0, 1.823, 1.288], [0.0, 1.823, 3.22], [1.578, 0.911, 3.864], [1.578, 0.911, 0.644], [0.0, 1.823, 6.44], [0.0, 1.823, 8.372], [1.578, 0.911, 9.016], [1.578, 0.911, 5.796], [-1.578, 4.557, 1.288], [-1.578, 4.557, 3.22], [0.0, 3.645, 3.864], [0.0, 3.645, 0.644], [-1.578, 4.557, 6.44], [-1.578, 4.557, 8.372], [0.0, 3.645, 9.016], [0.0, 3.645, 5.796], [3.157, 1.823, 1.288], [3.157, 1.823, 3.22], [4.736, 0.911, 3.864], [4.736, 0.911, 0.644], [3.157, 1.823, 6.44], [3.157, 1.823, 8.372], [4.736, 0.911, 9.016], [4.736, 0.911, 5.796], [1.578, 4.557, 1.288], [1.578, 4.557, 3.22], [3.157, 3.645, 3.864], [3.157, 3.645, 0.644], [1.578, 4.557, 6.44], [1.578, 4.557, 8.372], [3.157, 3.645, 9.016], [3.157, 3.645, 5.796]]}, "structure_after_relaxing": {"cell_A": [[6.314, 0.0, 0.0], [-3.157, 5.468, 0.0], [0.0, 0.0, 10.308]], "symbols": ["Al", "N", "Ga", "N", "Ga", "N", "Ga", "N", "Ga", "N", "Ga", "N", "Ga", "N", "Ga", "N", "Al", "N", "Ga", "N", "Ga", "N", "Ga", "N", "Ga", "N", "Al", "N", "Ga", "N", "Ga", "N"], "positions_A": [[-0.0, 1.821, 1.28], [-0.0, 1.823, 3.167], [1.579, 0.918, 3.842], [1.581, 0.95, 0.693], [0.0, 1.82, 6.441], [-0.0, 1.82, 8.387], [1.58, 0.914, 9.039], [1.578, 0.914, 5.79], [-1.581, 4.555, 1.294], [-1.613, 4.537, 3.244], [0.0, 3.639, 3.853], [0.0, 3.608, 0.67], [-1.585, 4.555, 6.429], [-1.581, 4.56, 8.383], [-0.0, 3.645, 9.026], [0.0, 3.643, 5.8], [3.157, 1.824, 1.292], [3.157, 1.864, 3.188], [4.735, 0.918, 3.842], [4.733, 0.95, 0.693], [3.157, 1.828, 6.43], [3.157, 1.822, 8.378], [4.734, 0.914, 9.039], [4.736, 0.914, 5.79], [1.581, 4.555, 1.294], [1.613, 4.537, 3.244], [3.157, 3.638, 3.847], [3.157, 3.604, 0.665], [1.585, 4.555, 6.429], [1.581, 4.56, 8.384], [3.157, 3.643, 9.028], [3.157, 3.642, 5.742]]}}, "second_layer": {"material": "AlN", "cell": "four atoms", "unstrained_a_by_Vegards_law_A": 3.102, "mean_strain_in_plane_percent": 1.77, "strain_along_growth_axis_percent": -1.05, "mean_tensile_stress_in_plane_GPa": 8.2, "mean_bond_lengths_A": {"Al–N": 1.905}, "band_gap_eV": {"HSE06": 5.252, "HSE06 with spin–orbit coupling": 5.252}, "HSE06_valleys_above_conduction_edge_eV": {"Γ": [-0.0], "U": [0.93, 0.93, 0.93], "K": [1.09], "M": [1.55, 1.55, 1.55]}, "r2SCAN_splitting_of_top_two_valence_bands_eV": 0.442, "structure_before_relaxing": {"cell_A": [[3.157, 0.0, 0.0], [-1.578, 2.734, 0.0], [0.0, 0.0, 4.918]], "symbols": ["Al", "N", "Al", "N"], "positions_A": [[0.0, 1.823, 1.229], [0.0, 1.823, 3.074], [1.578, 0.911, 3.688], [1.578, 0.911, 0.615]]}, "structure_after_relaxing": {"cell_A": [[3.157, 0.0, 0.0], [-1.578, 2.734, 0.0], [0.0, 0.0, 4.918]], "symbols": ["Al", "N", "Al", "N"], "positions_A": [[0.0, 1.823, 1.201], [-0.0, 1.823, 3.102], [1.578, 0.911, 3.66], [1.578, 0.911, 0.643]]}}, "superlattice_before_relaxing": {"cell_A": [[6.314, 0.0, 0.0], [-3.157, 5.468, 0.0], [0.0, 0.0, 30.216]], "symbols": ["Al", "N", "Ga", "N", "Ga", "N", "Ga", "N", "Ga", "N", "Ga", "N", "Ga", "N", "Ga", "N", "Al", "N", "Ga", "N", "Ga", "N", "Ga", "N", "Ga", "N", "Al", "N", "Ga", "N", "Ga", "N", "Al", "N", "Ga", "N", "Ga", "N", "Ga", "N", "Al", "N", "Ga", "N", "Ga", "N", "Al", "N", "Al", "N", "Al", "N", "Al", "N", "Al", "N", "Al", "N", "Al", "N", "Al", "N", "Al", "N", "Al", "N", "Al", "N", "Al", "N", "Al", "N", "Al", "N", "Al", "N", "Al", "N", "Al", "N", "Al", "N", "Al", "N", "Al", "N", "Al", "N", "Al", "N", "Al", "N", "Al", "N", "Al", "N"], "positions_A": [[-0.0, 1.821, 1.28], [-0.0, 1.823, 3.167], [1.579, 0.918, 3.842], [1.581, 0.95, 0.693], [-0.0, 1.82, 6.441], [-0.0, 1.82, 8.387], [1.58, 0.914, 9.039], [1.578, 0.914, 5.79], [-1.581, 4.555, 1.294], [-1.613, 4.537, 3.244], [-0.0, 3.639, 3.853], [-0.0, 3.608, 0.67], [-1.585, 4.555, 6.429], [-1.581, 4.56, 8.383], [-0.0, 3.645, 9.026], [-0.0, 3.643, 5.8], [3.157, 1.824, 1.292], [3.157, 1.864, 3.188], [4.735, 0.918, 3.842], [4.733, 0.95, 0.693], [3.157, 1.828, 6.43], [3.157, 1.822, 8.378], [4.734, 0.914, 9.039], [4.736, 0.914, 5.79], [1.581, 4.555, 1.294], [1.613, 4.537, 3.244], [3.157, 3.638, 3.847], [3.157, 3.604, 0.665], [1.585, 4.555, 6.429], [1.581, 4.56, 8.384], [3.157, 3.643, 9.028], [3.157, 3.642, 5.742], [-0.0, 1.821, 11.589], [-0.0, 1.823, 13.475], [1.579, 0.918, 14.15], [1.581, 0.95, 11.001], [-1.581, 4.555, 11.602], [-1.613, 4.537, 13.552], [-0.0, 3.639, 14.161], [-0.0, 3.608, 10.978], [3.157, 1.824, 11.6], [3.157, 1.864, 13.496], [4.735, 0.918, 14.15], [4.733, 0.95, 11.001], [1.581, 4.555, 11.602], [1.613, 4.537, 13.552], [3.157, 3.638, 14.155], [3.157, 3.604, 10.973], [-0.0, 1.823, 16.663], [-0.0, 1.823, 18.565], [1.578, 0.911, 19.122], [1.578, 0.911, 16.106], [-0.0, 1.823, 21.581], [-0.0, 1.823, 23.483], [1.578, 0.911, 24.04], [1.578, 0.911, 21.024], [-0.0, 1.823, 26.499], [-0.0, 1.823, 28.401], [1.578, 0.911, 28.958], [1.578, 0.911, 25.942], [-1.578, 4.557, 16.663], [-1.578, 4.557, 18.565], [-0.0, 3.645, 19.122], [-0.0, 3.645, 16.106], [-1.578, 4.557, 21.581], [-1.578, 4.557, 23.483], [-0.0, 3.645, 24.04], [-0.0, 3.645, 21.024], [-1.578, 4.557, 26.499], [-1.578, 4.557, 28.401], [-0.0, 3.645, 28.958], [-0.0, 3.645, 25.942], [3.157, 1.823, 16.663], [3.157, 1.823, 18.565], [4.736, 0.911, 19.122], [4.736, 0.911, 16.106], [3.157, 1.823, 21.581], [3.157, 1.823, 23.483], [4.736, 0.911, 24.04], [4.736, 0.911, 21.024], [3.157, 1.823, 26.499], [3.157, 1.823, 28.401], [4.736, 0.911, 28.958], [4.736, 0.911, 25.942], [1.578, 4.557, 16.663], [1.578, 4.557, 18.565], [3.157, 3.645, 19.122], [3.157, 3.645, 16.106], [1.578, 4.557, 21.581], [1.578, 4.557, 23.483], [3.157, 3.645, 24.04], [3.157, 3.645, 21.024], [1.578, 4.557, 26.499], [1.578, 4.557, 28.401], [3.157, 3.645, 28.958], [3.157, 3.645, 25.942]]}, "superlattice_after_relaxing": {"cell_A": [[6.314, 0.0, 0.0], [-3.157, 5.468, 0.0], [0.0, 0.0, 30.216]], "symbols": ["Al", "N", "Ga", "N", "Ga", "N", "Ga", "N", "Ga", "N", "Ga", "N", "Ga", "N", "Ga", "N", "Al", "N", "Ga", "N", "Ga", "N", "Ga", "N", "Ga", "N", "Al", "N", "Ga", "N", "Ga", "N", "Al", "N", "Ga", "N", "Ga", "N", "Ga", "N", "Al", "N", "Ga", "N", "Ga", "N", "Al", "N", "Al", "N", "Al", "N", "Al", "N", "Al", "N", "Al", "N", "Al", "N", "Al", "N", "Al", "N", "Al", "N", "Al", "N", "Al", "N", "Al", "N", "Al", "N", "Al", "N", "Al", "N", "Al", "N", "Al", "N", "Al", "N", "Al", "N", "Al", "N", "Al", "N", "Al", "N", "Al", "N", "Al", "N"], "positions_A": [[-0.0, 1.821, 1.265], [-0.0, 1.823, 3.161], [1.579, 0.918, 3.823], [1.581, 0.95, 0.679], [0.0, 1.82, 6.427], [0.0, 1.819, 8.386], [1.581, 0.914, 9.026], [1.578, 0.914, 5.785], [-1.581, 4.555, 1.282], [-1.613, 4.536, 3.242], [-0.0, 3.639, 3.837], [-0.0, 3.608, 0.659], [-1.585, 4.555, 6.413], [-1.581, 4.559, 8.381], [0.0, 3.645, 9.013], [-0.0, 3.642, 5.797], [3.157, 1.825, 1.275], [3.157, 1.864, 3.182], [4.735, 0.918, 3.823], [4.733, 0.95, 0.679], [3.157, 1.827, 6.415], [3.157, 1.822, 8.375], [4.733, 0.914, 9.026], [4.736, 0.914, 5.785], [1.581, 4.555, 1.282], [1.613, 4.536, 3.242], [3.157, 3.637, 3.832], [3.157, 3.605, 0.651], [1.585, 4.555, 6.413], [1.581, 4.559, 8.381], [3.157, 3.643, 9.016], [3.157, 3.642, 5.738], [0.0, 1.82, 11.577], [0.0, 1.822, 13.473], [1.579, 0.918, 14.141], [1.582, 0.95, 11.001], [-1.581, 4.556, 11.59], [-1.614, 4.536, 13.553], [0.0, 3.638, 14.15], [0.0, 3.608, 10.978], [3.157, 1.823, 11.59], [3.157, 1.864, 13.496], [4.735, 0.918, 14.141], [4.733, 0.95, 11.001], [1.581, 4.556, 11.59], [1.614, 4.536, 13.553], [3.157, 3.638, 14.147], [3.157, 3.604, 10.973], [0.0, 1.822, 16.672], [0.0, 1.822, 18.562], [1.579, 0.91, 19.127], [1.578, 0.914, 16.107], [-0.0, 1.823, 21.591], [-0.0, 1.824, 23.486], [1.578, 0.912, 24.058], [1.579, 0.911, 21.021], [-0.0, 1.822, 26.525], [-0.0, 1.821, 28.418], [1.58, 0.915, 28.995], [1.578, 0.912, 25.951], [-1.584, 4.553, 16.654], [-1.582, 4.556, 18.551], [-0.0, 3.647, 19.124], [0.0, 3.641, 16.113], [-1.578, 4.557, 21.594], [-1.578, 4.557, 23.488], [-0.0, 3.646, 24.06], [-0.0, 3.647, 21.019], [-1.578, 4.559, 26.527], [-1.578, 4.56, 28.421], [-0.0, 3.644, 28.986], [-0.0, 3.646, 25.955], [3.157, 1.828, 16.66], [3.157, 1.825, 18.555], [4.735, 0.91, 19.127], [4.736, 0.914, 16.107], [3.157, 1.823, 21.594], [3.157, 1.823, 23.487], [4.736, 0.912, 24.058], [4.735, 0.911, 21.021], [3.157, 1.822, 26.522], [3.157, 1.82, 28.414], [4.734, 0.915, 28.995], [4.736, 0.912, 25.951], [1.584, 4.553, 16.654], [1.582, 4.556, 18.551], [3.157, 3.646, 19.13], [3.157, 3.641, 16.056], [1.578, 4.557, 21.594], [1.578, 4.557, 23.488], [3.157, 3.646, 24.06], [3.157, 3.646, 21.023], [1.578, 4.559, 26.527], [1.578, 4.56, 28.421], [3.157, 3.643, 28.982], [3.157, 3.646, 25.955]]}, "run_times": ["r²SCAN+rVV10 relaxation of a strained layer in VASP, 2 runs (4 to 32 atoms): 85 to 1,704 s each on 16 vCPUs (AMD EPYC).", "r²SCAN and HSE06 levels of a strained layer in VASP, 2 runs (4 to 32 atoms): 112 to 2,005 s each on 16 vCPUs (AMD EPYC).", "r²SCAN levels of a strained layer, without and with spin–orbit coupling, in VASP, 2 runs (4 to 32 atoms): 36 to 682 s each on 16 vCPUs (AMD EPYC).", "r²SCAN relaxation of the superlattice in VASP, 2 runs (96 atoms): 1,209 to 5,274 s each on 60 vCPUs (AMD EPYC)."]}